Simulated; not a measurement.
{"formula": "SnTe", "space_group": "Fm-3m", "property": "the phonon spectrum, its stability, and the vibrational entropy and zero-point energy", "method": {"name": "harmonic phonons, starting from the crystal as relaxed in r²SCAN+rVV10", "program": "dft", "settings": {"functional": "r2SCAN"}, "run_in": "r²SCAN+rVV10", "by_quantity": ["highest phonon at Γ without LO–TO splitting: r²SCAN+rVV10, harmonic; negative for an imaginary frequency, though its stability isn't settled"], "in_general": "Force constants come from frozen waves, after relaxing the crystal again if the functional is another, and the LO–TO splitting from Born charges. Anharmonicity is left out, so a structure that heat keeps stable can have imaginary modes. Soft modes depend strongly on the cell, and therefore on the functional. Nine in ten simple crystals' entropies lie within 6% of measured ones (76 tests; CRC Handbook; Robie and Hemingway, 1995). The DFT code gives the forces and Born charges. Our own scripts find the force constants and frequencies at the calculated wavevectors. phonopy interpolates between them, and the scripts sum over its modes."}, "notes": ["Dispersion: every mode's frequency in cm⁻¹ along three lines from Γ, in the reciprocal axes of the conventional cell, up to the wave that doubles the primitive cell. A point with * is interpolated."], "caution": "Some of these results are doubtful; see the notes after them.", "structure": {"cell": {"a": 6.33}, "sites": [["Sn", "4a", 0, 0, 0], ["Te", "4b", 0.5, 0.5, 0.5]], "relaxed_in": "r²SCAN+rVV10", "starting_structure": "a measured one from the Crystallography Open Database"}, "values": {"has_no_imaginary_phonon_by_r²SCAN+rVV10": null, "lowest_optical_phonon_at_Γ_(negative_if_imaginary)_by_r²SCAN+rVV10_in_cm⁻¹": null, "highest_phonon_at_Γ_without_the_LO_shift_by_r²SCAN+rVV10_in_cm⁻¹": -31, "lowest_phonon_among_the_waves_that_double_the_cell_(negative_if_imaginary)_by_r²SCAN+rVV10_in_cm⁻¹": null, "most_imaginary_phonon_(negative_or_0_if_there_is_none)_by_r²SCAN+rVV10_in_cm⁻¹": null, "top_of_the_phonon_spectrum_by_r²SCAN+rVV10_in_cm⁻¹": 144, "mean_phonon_frequency_by_r²SCAN+rVV10_in_cm⁻¹": null, "ratio_of_the_lowest_phonon_gap's_upper_edge_to_its_lower_(1_if_there_is_no_gap)_by_r²SCAN+rVV10": null, "zero-point_energy_by_r²SCAN+rVV10_in_meV_per_atom": null, "vibrational_entropy_at_298_K_by_r²SCAN+rVV10_in_J/(K·mol_of_atoms)": null, "harmonic_heat_capacity_at_298_K_by_r²SCAN+rVV10_in_J/(K·mol_of_atoms)": null}, "notes_on_the_results": {"notes": ["Harmonic phonons with r²SCAN+rVV10, by frozen waves at 8 distinct wavevectors, interpolated by phonopy from a superlattice that is at least 17 Å across. The electrons are smeared by 0.15 eV, which weakens any anomaly that comes from the Fermi surface. The imaginary modes weren't calculated again with more k-points, although too few can make one where the bands are steep.", "Stability: not settled. The lowest mode is 31i cm⁻¹ at Γ. It has 52% of its kinetic energy on Sn and 48% on Te. This metal's bands cross so steeply that the k-mesh on which it was relaxed shows a gap. In our test on such a metal, KMo₃Se₃, a strongly imaginary mode vanished with three times the k-points along its chains, so the lowest frequencies here don't count as values.", "At Γ the optical modes are at 31i (×3) cm⁻¹. The whole spectrum's top is 144 cm⁻¹.", "On the zone's boundary, where a wave doubles the cell, the lowest mode at each point is 32 cm⁻¹ at X and 76 cm⁻¹ at L.", "The following don't count as values, since they need every mode to be real, which is in doubt. With every imaginary mode taken as a real one of the same size, the sums over the zone give a mean frequency of 78 cm⁻¹, a zero-point energy of 14.5 meV per atom, and at 298 K an entropy of 51.0 and a heat capacity of 24.6 J/(K·mol of atoms).", "Along (ζ, 0, 0), ζ = 0: 31i (×3), 0 (×3); ζ = 1/4*: 22 (×2), 47 (×2), 50, 91; ζ = 1/2: 30 (×2), 58 (×2), 89, 108; ζ = 3/4*: 38 (×2), 58 (×2), 69, 92; ζ = 1: 32 (×2), 45, 65 (×2), 75.", "Along (ζ, ζ, 0), ζ = 0: as above; ζ = 1/4*: 33, 42, 60, 69, 86, 116; ζ = 1/2: 44, 71, 72, 99, 103, 114; ζ = 3/4*: 50, 51, 68, 71, 90, 110; ζ = 1: 32 (×2), 45, 65 (×2), 75.", "Along (ζ, ζ, ζ), ζ = 0: as above; ζ = 1/8*: 25 (×2), 39, 54 (×2), 80; ζ = 1/4: 48 (×2), 67, 96 (×2), 135; ζ = 3/8*: 66 (×2), 89, 106 (×2), 142; ζ = 1/2: 76 (×2), 102 (×2), 109, 125."], "on_the_method": {"caveats": ["The imaginary modes weren't calculated again with more k-points, although too few can make one where the bands are steep.", "Stability: not settled.", "This metal's bands cross so steeply that the k-mesh on which it was relaxed shows a gap. In our test on such a metal, KMo₃Se₃, a strongly imaginary mode vanished with three times the k-points along its chains, so the lowest frequencies here don't count as values.", "The following don't count as values, since they need every mode to be real, which is in doubt. With every imaginary mode taken as a real one of the same size, the sums over the zone give a mean frequency of 78 cm⁻¹, a zero-point energy of 14.5 meV per atom, and at 298 K an entropy of 51.0 and a heat capacity of 24.6 J/(K·mol of atoms)."]}}, "run_times": {"this_calculation": ["r²SCAN+rVV10 single point (2 atoms, 16×16×16 k-mesh): 8 s on 4 vCPUs (Intel Xeon).", "r²SCAN+rVV10 single point, 11 runs: from 47 s (2 atoms, 16×16×16 k-mesh) to 2.4 min (8 atoms, 1,024 k-points) on 16 vCPUs, summing to 17 min.", "phonopy, phonon spectrum and thermal properties from given force constants (2 atoms): 1 s on 4 vCPUs (Intel Xeon).", "phonopy, phonon dispersion from given force constants (2 atoms): 1 s on 4 vCPUs (Intel Xeon).", "Together these used 4.5 vCPU-hours."]}}